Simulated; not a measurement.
{"formula": "TbPO4", "space_group": "I4_1/amd", "property": "the optical frequencies, with the atoms that move in each", "method": {"name": "lattice dynamics at Γ, starting from the crystal as relaxed in r²SCAN+D3", "program": "our DFT code", "run_in": "r²SCAN+D3", "as_run": ["Our DFT code calculated the vibrations at Γ by perturbation theory in r²SCAN+D3, for the relaxed crystal."], "in_general": "The harmonic frequencies at the zone centre of the primitive cell are calculated in the ground state's own method and magnetic order, for a metal or an insulator. They leave out the longitudinal shift, anharmonicity and the rest of the zone, so they can't show that a crystal is stable. Against 15 or more crystals' measurements, r²SCAN's and HSE06's highest frequency was typically 2 or 3% off, more if soft. Our DFT code gives the force constants, or VASP the forces on displaced atoms, from which our own scripts take them. The scripts impose the crystal's symmetry and the acoustic sum rule, and find the modes.", "caveats": ["Our PAW files hold the 4f electrons of Tb in the core, as those of a trivalent ion, so its 4f moments and levels are left out unless a method treats that shell by name."]}, "notes": ["Our DFT code calculated the vibrations at Γ by perturbation theory in r²SCAN+D3, for the relaxed crystal."], "structure": {"origin_choice": 2, "cell": {"a": 6.901, "c": 6.034}, "sites": [["Tb", "4a", 0, 0.75, 0.125], ["P", "4b", 0, 0.25, 0.375], ["O", "16h", 0, 0.0752, 0.2164]], "relaxed_in": "r²SCAN+D3", "starting_structure": "a measured one from the Crystallography Open Database"}, "values": {"lowest_optical_vibration_at_Γ_in_cm⁻¹": 110, "highest_vibration_at_Γ_without_the_longitudinal_shift_in_cm⁻¹": 1062}, "notes_on_the_results": {"notes": ["Optical vibrations at Γ in cm⁻¹, each with the element that has the largest share of its kinetic energy: 110 (100% O), 132 (×2, 67% Tb), 146 (92% Tb), 185 (×2, 67% O), 203 (×2, 50% O), 227 (100% O), 276 (54% O), 302 (×2, 74% O), 304 (65% O), 327 (100% O), 336 (×2, 95% O), 412 (100% O), 485 (100% O), 516 (×2, 71% O), 556 (100% O), 573 (×2, 78% O), 629 (66% O), 651 (70% O), 988 (100% O), 995 (×2, 59% O), 1001 (100% O), 1022 (×2, 59% O), 1062 (55% O), 1062 (60% O). In a polar crystal these are the transverse frequencies.", "Each element's frequency in cm⁻¹, if one of its atoms moved in every primitive cell, all in step, with the other atoms held, as a root mean square over sites and directions: Tb 161, P 737 and O 598. The root mean square of all the frequencies at Γ, with the three acoustic ones as zero, is 577 cm⁻¹."]}, "run_times": {"this_calculation": ["Our DFT code, r²SCAN+D3 DFPT Γ-point phonons with their ground state (12 atoms, 4×4×4 k-mesh): 91 s on 16 vCPUs (AMD EPYC)."]}}